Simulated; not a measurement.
{"material": "amorphous Si₅₇Ca₄₃ oxide", "family": "silicate glasses and oxynitrides", "design": {"base": "Si", "second": "Ca", "second_percent": 43, "third": null, "third_percent": 0, "fourth": null, "fourth_percent": 0, "nitrogen": 0}, "nominal_atomic_percent": {"Ca": 16.73, "O": 61.09, "Si": 22.18}, "method": "The learned potential PET-MAD-S 1.6 cooled 6 melts of about 99 atoms (starting temperature 3600 to 4100 K) at 78 to 91 K/ps, with its pressure corrected to DFT's, to 45% of their starting temperature, and then to 300 K in a few ps. r²SCAN+rVV10 then relaxed each glass's atoms and volume at 0 K. Springs kept the hot anions from pairing. So fast a quench leaves more disorder than a real glass has, and the composition may really crystallise or unmix. VASP then calculated the cells in r²SCAN+rVV10 at one k-point, without spin. A cell counts as relaxed if no force is over 0.15 eV/Å. A learned potential proposes how the ions follow a strain or a field, and directions in which it slides are pinned. That can leave one cell's modulus a fifth too high. The moduli are Voigt's averages, an upper bound. Neighbours are counted within 1.32 times the cation's usual distance to its three nearest anions, and their means are over the cations. The mean bond length averages each kind of bond's median. The formation energy is from the elements' crystals and molecules, whose runs had their own cutoff and k-meshes, with no correction. The electrons' responses are plain r²SCAN's. The spectrum is of independent electrons on a finer mesh, with the empty bands raised by HSE06's shift. Tauc's line is fitted where α is 30,000 to 200,000 per cm, and no gap is given where it ends well below the cells' lowest transitions. The index is at 633 nm, from ε∞ in a finite field, with that spectrum's dispersion.", "check_against_measurements": {"summary": "Against measurements on dense films and bulk glasses of oxides and oxynitrides, this method's mean error, and its root-mean-square error in a change, were: density 1% low and 5% (45 cases); Young's modulus 18% low and 21% (29 cases); index 1% high and 3% (34 cases); dielectric constant κ 3% low and 37% (76 cases); Tauc gap 13% low and 23% (31 cases, and 1 with no value). Over amorphous materials of all sorts, they were 1% high and 2% for 50 bond lengths, and 1% high and 13% for 53 coordination numbers. No formation energy or thermal conductivity was compared.", "properties": {"density": {"bar": "met", "least_change_taken_as_resolved": "12%"}, "Young's modulus": {"bar": "missed, with an error in a change of 21% (23% among films), against a bar of 11% and 64% for predicting no change", "least_change_taken_as_resolved": "26%"}, "refractive index": {"bar": "missed, with an error in a change of 4.1% among films, against a bar of 3.5% and 19% for predicting no change", "least_change_taken_as_resolved": "7%"}, "dielectric constant κ": {"bar": "missed, with an error in a change of 37% (45% among films), against a bar of 15% and 90% for predicting no change", "least_change_taken_as_resolved": "57%"}, "Tauc gap": {"bar": "missed, with an error in a change of 23%, against a bar of 9% and 39% for predicting no change", "least_change_taken_as_resolved": "26%"}, "mean bond length": {"bar": "missed, with an error in a change of 2.7% among films, against a bar of 2% and 22% for predicting no change", "least_change_taken_as_resolved": "4%"}, "mean coordination number": {"bar": "missed, with an error in a change of 13% (15% among films), against a bar of 10% and 69% for predicting no change", "least_change_taken_as_resolved": "17%"}}}, "density_g_per_cm3": {"mean": 2.694, "standard_error": 0.048, "cells": 6}, "youngs_modulus_gpa": {"mean": 65.406, "standard_error": 5.349, "cells": 6}, "refractive_index": {"mean": 1.605, "standard_error": 0.014, "cells": 4}, "static_dielectric_constant": {"mean": 7.328, "standard_error": 0.378, "cells": 4}, "tauc_gap_ev": {"mean": 6.261, "standard_error": 0.08, "cells": 4}, "mean_coordination": {"mean": 4.879, "standard_error": 0.066, "cells": 6}, "mean_bond_length_angstrom": {"mean": 2.028, "standard_error": 0.011, "cells": 6}, "formation_energy_ev_per_atom": {"mean": -3.169, "standard_error": 0.008, "cells": 6}, "reuss_lower_bound_on_youngs_modulus_gpa": 52.865, "neighbours": {"Ca": {"O": {"number": 6.04, "median_distance_angstrom": 2.377}}, "O": {"Ca": {"number": 1.659, "median_distance_angstrom": 2.377}, "Si": {"number": 1.451, "median_distance_angstrom": 1.629}}, "Si": {"O": {"number": 4.0, "median_distance_angstrom": 1.629}}}, "spectrum": {"note": "Near and below the gap it includes the defect states that so fast a quench leaves.", "photon_energy_ev": [5.3, 5.8, 6.3, 6.8, 7.3, 7.8, 8.3, 8.8, 9.3], "epsilon_2": [0.003, 0.013, 0.045, 0.115, 0.256, 0.514, 0.9, 1.401, 1.937]}, "notes_on_the_results": {"remarks": ["HSE06's highest filled and lowest empty levels at Γ, which may be a defect's, lie 4.81, 5.11, 5.85, 5.60 eV apart in the cells. It puts the six levels on each side of the gap 1.13 eV further apart, on average, than r²SCAN does.", "Tauc's line is fitted to the cells' mean r²SCAN spectrum of independent electrons, raised by that much, where α is 30,000 to 200,000 cm⁻¹. α first reaches 10,000 cm⁻¹ at 6.45 eV and 100,000 cm⁻¹ at 7.80 eV.", "The cells' own indices are 1.566, 1.605, 1.617, 1.632, and those cells' mean density is 2.679 g/cm³."]}, "run_times": ["melt and quench on the learned potential PET-MAD-S 1.6 (with VASP's single points, to correct its pressure), 6 runs (98 to 100 atoms): 4,605 to 5,032 s each on 4 vCPUs (AMD EPYC).", "r²SCAN+rVV10 relaxation in VASP, 6 runs (98 to 100 atoms): 314 to 1,142 s each on 16 vCPUs (AMD EPYC, Intel Xeon).", "r²SCAN response to a field in VASP, 4 runs (98 to 100 atoms): 1,218 to 1,735 s each on 16 vCPUs (AMD EPYC).", "r²SCAN response to a field in VASP (again, by damped steps, as the Born charges had missed their sum rule) (100 atoms): 3,008 s on 16 vCPUs (AMD EPYC).", "r²SCAN+rVV10 force constants in VASP, 4 runs (98 to 100 atoms): 497 to 695 s each on 16 vCPUs (AMD EPYC).", "r²SCAN+rVV10 elastic constants in VASP, 6 runs (98 to 100 atoms): 718 to 1,136 s each on 16 vCPUs (AMD EPYC, Intel Xeon).", "HSE06 levels in VASP, 4 runs (98 to 100 atoms): 160 to 271 s each on 16 vCPUs (AMD EPYC, Intel Xeon).", "r²SCAN optical spectrum in VASP, 4 runs (98 to 100 atoms): 500 to 655 s each on 16 vCPUs (AMD EPYC)."]}